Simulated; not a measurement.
{"step": "CH3N(CH)CH2* → CH3NCH2* + CH*", "face": "RhAl(110)", "about": "Part of a network of reactions for the thermal atomic layer deposition of RhAl on itself. The slab was cut from the crystal at rev-vdW-DF2's lattice (a = 2.990 Å), and is 6.4 Å thick, with its lowest 50% of atoms held and Al and Rh outermost. In rev-vdW-DF2 it had the lowest surface energy of 8 endings of 5 low-index faces that aren't polar, each in its smallest cell, at chemical potentials midway between those of the film's equilibria with its two neighbouring solids. In rev-vdW-DF2's tests of this slab with Cl, CO and an adatom, a finer k-mesh than the energies' moved an energy of adsorption by up to 0.04 eV (2.3%), a wider cell (where the site was the same) by 0.009 eV (0.5%), and more held layers by 0.06 eV (3.7%), where the percentages are of those energies' mean size.", "method": "Plane-wave PAW DFT in our DFT code. rev-vdW-DF2 made the structures and vibrations, from starts that learned potentials proposed, and r²SCAN+rVV10, optB88-vdW and RPBE are single points on those structures. optB88-vdW is close kin to rev-vdW-DF2, so their agreement shows little, and RPBE has no dispersion, so it binds large fragments too weakly. A star marks what is adsorbed. Each fragment is alone in its cell on a clean face, where a film that grows is crowded and rough. Energies are electronic, with no zero-point energy unless they say so. The slab is Al32Rh32, with its lowest 32 atoms held, in a cell of 1.01 nm² by 25 Å, with a dipole correction. Its k-mesh is 2×2 shifted for structures and 3×3 for energies, which are extrapolated from a Gaussian smearing of 0.2 eV. Each energy had a search for lower electronic states. rev-vdW-DF2's also tested for a magnet, and the other methods have spin only where it found one. Wavenumbers are with the slab held still, so by the reduced mass the stretch of a bond to one of its atoms is too low, by up to about half where that atom is much the lighter. Reactants and products are each at their lowest found, and apart, from runs that aren't among those timed here. Atoms count as bonded within 1.22 times the sum of their covalent radii plus 0.1 Å, and hollows of different stacking aren't told apart.", "search": "The learned potential PET-MAD began 18 scans and 40 guesses with the bonds half made, and refined the lowest, which it also tried at 24 other places. Another learned potential climbed from 32 copies of the lowest tops. DFT tried 2 of the lowest paths, and a lower one may exist. Moves between sites and conformers are taken to be faster than the step. One calculator jumped between all these structures, which is the likely cause of any warning on its trajectory's energy.", "known_errors": ["Against 15 barriers of small molecules on Ru, Rh, Ir and NiAl, derived from measurements (three are those of functionals that match molecular beams, one of them RPBE), the mean absolute error was 0.41 eV (46% of the mean size) in rev-vdW-DF2, 0.50 (55%) in r²SCAN+rVV10, 0.35 (39%) in optB88-vdW and 0.16 (18%) in RPBE. On average rev-vdW-DF2 put the 7 from the gas 0.56 eV (77%) too low, the 5 splittings on the surface 0.29 eV (31%) too low and the 3 recombinations 0.28 eV (22%) too high. In rev-vdW-DF2, 29 differences between them of over 0.2 eV (0.87 on average) were 58% off, and 86% had the right sign. So rev-vdW-DF2 missed our pass mark (0.2 eV and 25%, with differences under 50% off and 85% right in sign). RPBE met it. Trends between faces are barely tested. No measured case had a halogen, a precursor or a large ligand, or was on Mo or a silicide.", "A random 162 steps were searched again on PET-MAD alone, about three times as hard and from another seed. In rev-vdW-DF2 its top was over 0.1 eV lower (about 14% of a typical barrier) in 24, and that much higher in 11. Only 10 of the lower ones were converged saddles that lead to the products, and those were at most 0.5 eV lower.", "As a test of the program alone, VASP made r²SCAN+rVV10 single points on the same structures for 1099 steps of smaller fragments without spin. Its barriers differed from our DFT code's by a mean 0.004 eV (0.6% of their mean size), and by at most 0.03."], "outcome": "The top is a saddle that was converged on DFT's forces, with a negative curvature along its mode. DFT relaxations from its two sides gave the structures before and after it. Those could stop at 0.05 eV/Å, so either may be a shelf and no true minimum.", "top_above_the_reactants_eV": {"rev-vdW-DF2": 1.33, "r²SCAN+rVV10": 1.34, "optB88-vdW": 1.34, "RPBE": 1.61, "range": "0.28 eV, 20% of their mean size (0.01 eV without RPBE)"}, "reaction_energy_eV": {"rev-vdW-DF2": 0.44, "r²SCAN+rVV10": 0.39, "optB88-vdW": 0.36, "RPBE": 0.8, "range": "0.44 eV, 88% of their mean size (0.08 eV without RPBE)", "signs": "agree"}, "rates": {"about": "By transition-state theory, at kT/h over the highest in free energy of the top and the two sides, with no tunnelling, diffusion or count of equivalent paths. Where two fragments meet, a constant is per site, and is to be multiplied by both coverages. The adsorbate's atoms vibrate harmonically on a rigid slab, with imaginary modes and those under 50 cm⁻¹ raised to that, which understates the entropy of what is loosely bound.", "°C": [200, 300, 400], "forward": {"rev-vdW-DF2_zero_point_change_to_the_top_eV": -0.14, "rev-vdW-DF2_prefactor_over_the_top_at_300_°C_per_s": "1.9e+12", "log10_rate_constant_per_s": {"rev-vdW-DF2": [-0.4, 1.8, 3.5], "r²SCAN+rVV10": [-0.6, 1.7, 3.4], "optB88-vdW": [-0.5, 1.8, 3.4], "RPBE": [-3.4, -0.6, 1.4], "range": [3.0, 2.4, 2.1], "range_without_RPBE": [0.2, 0.1, 0.1]}}, "backward": {"rev-vdW-DF2_zero_point_change_to_the_top_eV": -0.03, "rev-vdW-DF2_prefactor_over_the_top_at_300_°C_per_s": "9.8e+12", "log10_rate_constant_per_s": {"rev-vdW-DF2": [3.8, 5.5, 6.6], "r²SCAN+rVV10": [3.1, 4.9, 6.1], "optB88-vdW": [2.9, 4.7, 6.0], "RPBE": [4.6, 6.1, 7.2], "range": [1.7, 1.4, 1.2], "range_without_RPBE": [0.9, 0.8, 0.6]}}}, "in_rev-vdW-DF2": {"apart": {"CH3N(CH)CH2*": "C to 1 Rh (×2)", "CH3NCH2*": "C to 1 Rh; N to 1 Al and 1 Rh", "CH*": "C to 2 Al and 2 Rh"}, "along_the_path": {"before": {"eV_against_the_top_on_the_structures_mesh": -1.03, "parting_C1–N3_Å": 1.34, "bonded": "C to 1 Al and 1 Rh (×2)"}, "top": {"eV_against_the_top_on_the_structures_mesh": 0.0, "parting_C1–N3_Å": 2.17, "bonded": "C to 1 Al and 2 Rh; N to 1 Al; C to 1 Rh"}, "after": {"eV_against_the_top_on_the_structures_mesh": -0.57, "parting_C1–N3_Å": 3.26, "bonded": "C to 2 Al and 2 Rh; N to 1 Al and 1 Rh; C to 1 Rh"}}, "at_the_top": {"bonds_to_the_slab_Å": {"C1–Rh(s)": [2.0, 2.06], "C1–Al(s)": [2.19], "N3–Al(s)": [1.88], "C4–Rh(s)": [2.2]}, "own_bonds_Å": {"N3–C4": 1.46, "N3–C7": 1.45}, "bader_charge_e": -1.12, "bader_charges_e": {"C1": -0.51, "N3": -1.16, "C4": 0.08, "C7": 0.34}, "work_function_eV": {"clean": 5.05, "with_it": 4.35}, "d_band_centre_of_the_bonded_atoms_when_clean_eV": -1.61, "largest_move_of_a_slab_atom_Å": 0.17, "wavenumbers_cm-1": "261i 100 132 201 227 261 290 374 416 526 559 570 670 857 889 1041 1064 1103 1145 1164 1373 1390 1421 1436 2825 2888 2947 2949 2996 3020", "structure_Å": "C1 0.00 0.00 1.29; H2 -0.16 0.06 2.37; N3 1.77 -1.16 1.76; C4 1.56 -2.60 1.84; H5 0.55 -2.83 2.23; H6 2.29 -3.07 2.52; C7 2.29 -0.50 2.94; H8 3.28 -0.90 3.20; H9 2.37 0.58 2.76; H10 1.62 -0.67 3.81; Al(s) 1.48 -0.85 -0.08; Rh(s) 0.40 1.49 -0.07; Rh(s) -1.20 -0.79 -0.11; Rh(s) 2.23 -3.37 -0.11"}}, "run_times": ["a search for a fragment's poses with the learned potential PET-MAD (74 atoms): 284 s on 16 vCPUs (AMD EPYC).", "a search for a step's saddles with the learned potential PET-MAD (74 atoms): 403 s on 16 vCPUs (AMD EPYC).", "rev-vdW-DF2 search for a saddle and its ends in our DFT code, with the learned potential PET-MAD choosing the steps (74 atoms): 329 s on 16 vCPUs (AMD EPYC).", "rev-vdW-DF2 relaxation of a slab in our DFT code (64 atoms): 21 s on 16 vCPUs (AMD EPYC).", "rev-vdW-DF2 single point on a slab in our DFT code, with a search for lower electronic states, 3 runs (64 to 74 atoms): 12 to 251 s each on 16 vCPUs (AMD EPYC, Intel Xeon).", "r²SCAN+rVV10 single point on a slab in our DFT code, with a search for lower electronic states, 2 runs (64 to 74 atoms): 72 to 87 s each on 16 vCPUs (AMD EPYC).", "optB88-vdW single point on a slab in our DFT code, with a search for lower electronic states, 2 runs (64 to 74 atoms): 21 to 30 s each on 16 vCPUs (AMD EPYC).", "RPBE single point on a slab in our DFT code, with a search for lower electronic states, 2 runs (64 to 74 atoms): 18 to 22 s each on 16 vCPUs (AMD EPYC).", "searches for saddles and their ends with a learned potential, and not DFT (74 atoms): 15 s on one shared H100.", "rev-vdW-DF2 force constants of an adsorbate by finite differences in our DFT code, 2 runs (74 atoms): 385 to 479 s each on 16 vCPUs (AMD EPYC, Intel Xeon)."]}